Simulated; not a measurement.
{"formula": "Li2FeO3", "space_group": "C2/m", "property": "electric field gradients and quadrupole couplings", "method": {"name": "r²SCAN+U (U = 2.5 eV on Fe)", "program": "dft", "known_error": "In our tests on 74 crystals, none a known magnet or with a U, 83 quadrupole couplings lay typically 10% from the measured ones, but small ones can be far off, and in four salts with nearly degenerate d orbitals Fe's Mössbauer splittings were mostly 1.6 to 3 times too large."}, "notes": ["The gradients are for atoms at rest. Vzz is the tensor's principal value of largest size. A coupling is the size of eQVzz/h, for the isotope's tabulated quadrupole moment Q (Stone, IAEA, INDC(NDS)-0833, 2021). A site's number counts its element's sites in the structure's order.", "The gradients are those of the magnetic state, whose order, uneven filling of the orbitals or slight distortion can give a site a gradient or an asymmetry that the structure's symmetry forbids. Where it makes a site's atoms differ, the largest is given. An NQR line leaves out the hyperfine field of that order, which would split it.", "The remaining notes are on the crystal's structure and ground state.", "In our tests on oxides, the gap in r²SCAN with a U missed measured ones by 0.5 eV on average, and was about as often too wide as too narrow.", "r²SCAN+U can choose the wrong magnetic order, or give one to a crystal that really has none."], "caution": "Some of these results are doubtful; see the notes after them.", "values": {"sites": {"Li1": {"Vzz_1e21_V_per_m2": -0.06, "asymmetry": 0.36, "Vzz_axis": "towards a neighbouring O", "isotope": "7Li", "quadrupole_coupling_size_MHz": 0.058, "highest_NQR_line_MHz": 0.03}, "Li2": {"Vzz_1e21_V_per_m2": 0.21, "asymmetry": 0.1, "Vzz_axis": "at 88° to its shortest bond (to O)", "isotope": "7Li", "quadrupole_coupling_size_MHz": 0.199, "highest_NQR_line_MHz": 0.1}, "Li3": {"Vzz_1e21_V_per_m2": 0.083, "asymmetry": 0.68, "Vzz_axis": "towards a neighbouring O", "isotope": "7Li", "quadrupole_coupling_size_MHz": 0.08, "highest_NQR_line_MHz": 0.043}, "Fe": {"Vzz_1e21_V_per_m2": 2.19, "asymmetry": 0.38}, "O1": {"Vzz_1e21_V_per_m2": -5.73, "asymmetry": 0.38, "isotope": "17O", "quadrupole_coupling_size_MHz": 3.55, "highest_NQR_line_MHz": 1.04}, "O2": {"Vzz_1e21_V_per_m2": 6.83, "asymmetry": 0.98, "isotope": "17O", "quadrupole_coupling_size_MHz": 4.23, "highest_NQR_line_MHz": 1.12}}}, "structure": {"cell": {"a": 5.202, "b": 8.362, "c": 5.172, "beta": 113.7}, "sites": [["Li", "2a", 0, 0, 0], ["Li", "2d", 0, 0.5, 0.5], ["Li", "4g", 0, 0.3351, 0], ["Fe", "4h", 0, 0.1708, 0.5], ["O", "4i", 0.2091, 0, 0.7317], ["O", "8j", 0.239, 0.3207, 0.7277]], "relaxed_in": "r²SCAN+U (U = 2.5 eV on Fe)", "starting_structure": "a calculated one from the Materials Project"}, "ground_state": {"method": "r²SCAN+U", "program": "dft", "energy_above_hull_meV_per_atom": 1, "magnetic_order": "antiferromagnetic"}, "notes_on_the_results": {"notes": ["Where the asymmetry is near 1, Vzz's sign and axis say little.", "The remaining notes are on the crystal's structure and ground state.", "The electrons with a U may settle in several states, and this is the lowest that a search found in this cell."]}, "run_times": {"this_property": ["r²SCAN+U single point with electric field gradients (24 atoms, 180 k-points, spin-polarised): 19 s on 16 vCPUs (Intel Xeon)."]}}